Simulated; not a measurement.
{"formula": "LaMgPd2Zn2", "space_group": "P-3m1", "property": "plasma frequency and Fermi velocity", "method": {"name": "r²SCAN", "program": "The DFT code and BoltzTraP2 26.3.1", "known_error": "In our tests on 28 metals, its plasma frequencies missed the measured ones by 13% in the median and were mostly too high, most of all in the magnets Fe and FeSn, at 1.7 and 2.6 times the measured."}, "notes": ["BoltzTraP2 interpolated the bands from 1480 irreducible k-points. The sums over the Fermi surface are at 300 K, without spin–orbit coupling. The plasma frequency is Drude's, unscreened. All electrons are taken to have one mean free path λ, which isn't calculated. Correlations that make electrons heavier are left out."], "values": {"plasma_frequency_eV": 4.64, "rms_fermi_velocity_1e5_m_per_s": 6.24, "resistivity_times_mean_free_path_1e-16_ohm_m2": 15.1, "lowest_plasma_frequency_eV": 3.5, "highest_plasma_frequency_eV": 5.12, "resistivity_times_mean_free_path_along_best_axis_1e-16_ohm_m2": 12.6, "resistivity_times_mean_free_path_along_worst_axis_1e-16_ohm_m2": 24.9}, "structure": {"cell": {"a": 4.427, "c": 6.862}, "sites": [["La", "1a", 0, 0, 0], ["Mg", "1b", 0, 0, 0.5], ["Pd", "2d", "1/3", "2/3", 0.301], ["Zn", "2d", "1/3", "2/3", 0.6876]], "relaxed_in": "r²SCAN", "starting_structure": "a calculated one from the Alexandria database"}, "ground_state": {"method": "r²SCAN", "program": "dft", "energy_above_hull_meV_per_atom": 23, "magnetic_order": "none"}, "notes_on_the_results": {"notes": ["The plasma frequency is 5.12 eV in the ab plane and 3.50 along c, with a root mean square of 4.64. On their own k-mesh, these sums have 0.41 states per eV and atom at the Fermi level.", "The resistivity times λ is 12.6 × 10⁻¹⁶ Ω m² in the ab plane and 24.9 along c, with a harmonic mean of 15.1."]}, "run_times": {"this_property": ["r²SCAN single point with band energies, 2 runs (6 atoms, 450 k-points): 12 s (bands at 82 k-points) and 21 s (bands at 238 k-points) on 4 vCPUs (AMD EPYC).", "r²SCAN single point with band energies, 5 runs (6 atoms, 450 k-points): from 10 s (bands at 320 k-points) to 19 s (bands at 1,480 k-points) on 16 vCPUs (AMD EPYC), summing to 62 s.", "BoltzTraP2, band interpolation and Boltzmann transport, 4 runs (6 atoms, 5 bands): from 11 s (238 irreducible k-points) to 25 s (1,480 irreducible k-points) on 4 vCPUs (AMD EPYC), summing to 62 s.", "Together these used 23 vCPU-minutes."]}}